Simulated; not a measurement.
{"material": "amorphous SiO₂/largely crystalline HfO₂ with an oxide layer of 50% Bi and 50% La", "family": "dipole layers between amorphous silica and largely crystalline hafnia", "design": {"dopant": "La", "codopant": "Bi", "share": 50}, "added_cations_1e14_per_cm2": {"Bi": 3.63, "La": 3.63}, "method": "Learned potentials made this structure. NEP89 quenched the two films, and PET-MAD relaxed them, and then, with every mass set to 25 u, melted the middle of the stack at 5000 K, held it at 3200 K for 4.5 ps, cooled it to 1400 K in 9 ps and then to 100 K, and relaxed it. r²SCAN at 500 eV (PAW, Γ point, dipole correction) then relaxed it for up to 12 steps, towards 0.12 eV/Å. Atoms tagged 0 stayed where the potentials put them, and those tagged 2 moved as one body. The undoped stacks' and crystalline oxides' values were calculated beforehand in the DFT code, with the same PAW files. A threshold shift is the vacuum step of a blank, which is the same stack with a layer of HfO₂, less this stack's.", "check_against_measurements": "This method missed its check: for six elements, differences between mean shifts were 0.32 V off, where 0.25 was allowed and predicting no change gives 0.44. That supports a large change's direction, and not its size. The other quantities are unchecked. No measured shift was compared for Bi.", "limits": "There is no silicon channel, gate metal or fixed charge, and the layer was put at the interface by hand. The potentials have no explicit long-range electrostatics. PET-MAD's energies favour large dipoles more than r²SCAN's do, so it probably exaggerates differences between layers. The slab's free faces can set its gap. The melt's height is fixed by an assumed volume for each oxide, which the added thickness mostly repeats.", "note": "This is one small glass. Its step scatters from glass to glass by 0.6 to 1.2 V, depending on the layer, so only the mean of many is a prediction. A state's shares are as the DFT code divides it among the atoms, and another division would give other shares.", "zero_of_the_shifts": "The blank only adds HfO₂ to HfO₂, which should shift nothing, yet its vacuum step lies 0.26 ± 0.05 V from that of the stack with no layer, for an unknown cause. So the zero of these shifts is unsure by about that much, and those from the blank were mostly more negative than the measured ones.", "threshold_shift_of_all_cells_V": {"mean": -0.727, "standard_error": 0.077, "cells": 128, "mean_from_the_stack_with_no_layer": -0.463}, "r2SCAN": {"vacuum_step_hafnia_less_silica_eV": -0.057, "slab_gap_eV": 3.329, "highest_filled_state_shares": {"O": 0.8, "Si": 0.01, "Hf": 0.04, "La": 0.01, "Bi": 0.15}, "lowest_empty_state_shares": {"O": 0.24, "Si": 0.01, "Hf": 0.01, "La": 0.57, "Bi": 0.17}, "threshold_shift_V": -1.734, "largest_force_left_eV_per_angstrom": 0.106, "dopants": {"Bi": {"effective_coordination_number": 3.85, "oxygen_bond_angstrom": 2.237, "share_of_its_oxygens_on_Si": 0.33, "share_of_its_oxygens_on_Hf": 0.67}, "La": {"effective_coordination_number": 4.89, "oxygen_bond_angstrom": 2.405, "share_of_its_oxygens_on_Si": 0.45, "share_of_its_oxygens_on_Hf": 0.6}}, "Si_O_Si_bridges": 42, "oxygens_on_one_Si": 12, "O_O_bonds": 0}, "structure_from_the_learned_potentials": {"cell_angstrom": [10.5, 10.5, 30.0], "elements": "O O Si O Si O Si O O O O Si O Si O O Si O O O O O O Si O O O O Si O O O Si Si Si O O Si O O Si O Si O O Si Si O O Si O Si Si O Si Si O O O O O O O O O O O Si O O Si Si Hf O O Hf O Hf Hf O O O O O O Hf O Hf O O O O O Hf Hf O Hf Hf O O Hf Hf O O Hf Hf Hf O O Hf O Hf O O O O O O Hf Hf O O O Hf O Hf O O O O O O O O O O O O Hf O O O Hf Hf O La La La O O O La O O O Bi Bi O Bi Bi O O O O", "tags": "11100011000100101010111111001111011110100100110001010000101110011011010122222211221222221121222212211121121121211122221212121121112111112112112111111111111111111111", "positions_angstrom": [[7.242, 2.791, 10.639], [3.105, 4.685, 10.337], [7.864, 9.66, 13.965], [10.055, 2.446, 9.216], [4.059, 4.326, 6.266], [10.076, 6.903, 8.058], [0.265, 9.277, 13.203], [2.838, 3.711, 12.784], [9.13, 8.247, 6.18], [6.52, 6.773, 8.021], [8.006, 0.011, 6.112], [5.037, 9.517, 10.859], [5.602, 4.932, 6.2], [1.937, 6.441, 5.958], [1.8, 6.77, 9.727], [5.473, 0.71, 6.849], [1.897, 7.278, 14.797], [7.048, 4.171, 8.253], [6.278, 5.71, 13.667], [9.766, 10.467, 7.964], [8.933, 0.23, 10.369], [5.452, 8.12, 10.026], [4.94, 2.123, 9.767], [3.553, 1.31, 9.69], [6.425, 5.333, 10.627], [10.166, 8.879, 11.701], [3.003, 5.303, 5.42], [2.064, 6.485, 7.584], [9.63, 3.381, 14.791], [0.7, 3.872, 11.184], [0.987, 4.462, 8.705], [2.732, 3.567, 15.542], [3.913, 1.186, 6.693], [8.709, 9.272, 11.085], [7.377, 4.254, 9.882], [4.681, 8.818, 12.264], [0.632, 7.828, 13.91], [9.46, 9.825, 6.474], [5.77, 6.744, 18.524], [7.665, 1.368, 8.306], [1.809, 9.397, 6.216], [8.103, 8.115, 10.052], [6.841, 5.403, 7.198], [6.835, 9.361, 8.225], [7.701, 9.19, 12.381], [10.381, 3.91, 9.778], [6.793, 7.977, 9.08], [0.389, 10.054, 5.69], [3.007, 0.001, 5.983], [5.993, 1.776, 10.969], [3.948, 2.685, 5.974], [2.425, 5.233, 8.878], [1.074, 7.456, 8.419], [0.328, 6.162, 5.653], [9.141, 1.09, 8.98], [9.542, 6.713, 6.531], [5.672, 9.538, 17.469], [3.537, 4.511, 7.747], [5.337, 1.962, 12.408], [6.218, 0.133, 10.763], [8.973, 4.678, 9.969], [3.166, 1.264, 8.138], [1.465, 8.93, 7.779], [9.488, 9.875, 14.055], [3.721, 10.278, 10.253], [2.218, 7.992, 5.454], [4.197, 1.062, 15.836], [2.094, 4.174, 14.203], [8.254, 5.712, 6.418], [2.489, 2.077, 10.639], [6.946, 0.243, 7.355], [2.29, 3.559, 11.261], [9.855, 8.881, 24.142], [2.852, 2.383, 22.574], [8.1, 4.787, 24.569], [8.104, 0.973, 23.054], [9.85, 2.386, 22.571], [4.602, 0.973, 23.057], [5.037, 10.307, 19.376], [4.615, 6.362, 20.84], [2.852, 7.631, 22.557], [1.103, 10.025, 24.574], [9.516, 5.42, 18.534], [8.107, 10.03, 24.575], [9.854, 5.104, 22.754], [6.354, 8.882, 24.146], [6.352, 10.358, 22.765], [1.105, 6.219, 23.037], [8.436, 3.632, 20.613], [8.178, 6.42, 20.954], [4.6, 10.029, 24.58], [9.44, 1.9, 15.356], [9.858, 7.632, 22.554], [2.854, 3.637, 24.155], [6.353, 3.64, 24.15], [8.101, 2.344, 24.526], [2.959, 2.264, 20.31], [9.852, 3.638, 24.153], [9.855, 10.358, 22.758], [10.067, 0.372, 19.061], [2.76, 1.92, 17.004], [8.036, 4.313, 17.52], [4.605, 2.342, 24.53], [6.814, 3.438, 16.145], [6.496, 7.374, 20.275], [1.104, 0.972, 23.053], [9.841, 2.031, 20.222], [3.708, 8.82, 19.627], [1.103, 7.583, 24.513], [9.775, 5.128, 20.453], [1.104, 4.781, 24.57], [4.624, 5.029, 19.14], [6.155, 1.455, 18.87], [4.528, 1.072, 20.954], [6.353, 5.105, 22.749], [8.106, 7.589, 24.508], [6.349, 2.384, 22.57], [2.855, 5.102, 22.756], [2.654, 7.34, 20.349], [8.104, 6.222, 23.035], [3.251, 3.484, 18.399], [4.605, 4.786, 24.571], [0.647, 3.681, 19.986], [2.853, 8.88, 24.145], [2.884, 6.088, 18.819], [6.58, 2.662, 20.401], [1.099, 2.338, 24.527], [3.218, 0.929, 18.738], [9.554, 4.495, 15.994], [4.627, 3.602, 20.588], [6.355, 7.635, 22.556], [1.382, 0.134, 16.693], [0.928, 6.329, 20.953], [1.419, 7.056, 16.349], [8.362, 10.046, 16.908], [8.112, 1.135, 20.947], [4.607, 7.588, 24.508], [8.879, 2.528, 18.153], [7.237, 8.276, 17.178], [2.853, 10.356, 22.761], [8.122, 8.013, 18.889], [6.505, 4.191, 18.906], [4.604, 6.221, 23.036], [9.972, 0.987, 17.098], [8.429, 3.792, 13.733], [1.147, 4.843, 17.616], [3.695, 10.395, 13.844], [4.936, 6.362, 11.913], [6.84, 0.327, 14.366], [0.549, 3.717, 14.052], [2.313, 5.807, 14.156], [9.664, 8.968, 20.252], [7.589, 6.279, 16.488], [1.534, 10.24, 13.189], [0.886, 2.534, 17.297], [6.34, 3.477, 14.05], [2.367, 8.852, 17.479], [7.449, 8.361, 14.918], [8.227, 6.34, 14.506], [6.515, 0.988, 16.556], [1.157, 8.333, 19.204], [1.199, 1.279, 20.941], [3.125, 8.322, 14.786], [6.401, 9.292, 20.338]]}, "structure_after_r2SCAN": {"cell_angstrom": [10.5, 10.5, 30.0], "elements": "O O Si O Si O Si O O O O Si O Si O O Si O O O O O O Si O O O O Si O O O Si Si Si O O Si O O Si O Si O O Si Si O O Si O Si Si O Si Si O O O O O O O O O O O Si O O Si Si Hf O O Hf O Hf Hf O O O O O O Hf O Hf O O O O O Hf Hf O Hf Hf O O Hf Hf O O Hf Hf Hf O O Hf O Hf O O O O O O Hf Hf O O O Hf O Hf O O O O O O O O O O O O Hf O O O Hf Hf O La La La O O O La O O O Bi Bi O Bi Bi O O O O", "tags": "11100011000100101010111111001111011110100100110001010000101110011011010122222211221222221121222212211121121121211122221212121121112111112112112111111111111111111111", "positions_angstrom": [[7.235, 2.805, 10.675], [3.138, 4.72, 10.274], [8.061, 9.81, 13.862], [10.055, 2.446, 9.216], [4.059, 4.326, 6.266], [10.076, 6.903, 8.058], [0.438, 9.333, 12.971], [3.058, 3.808, 12.674], [9.13, 8.247, 6.18], [6.52, 6.773, 8.021], [8.006, 0.011, 6.112], [5.089, 9.533, 10.817], [5.602, 4.932, 6.2], [1.937, 6.441, 5.958], [1.78, 6.777, 9.723], [5.473, 0.71, 6.849], [2.183, 7.47, 14.562], [7.048, 4.171, 8.253], [6.498, 5.804, 13.641], [9.766, 10.467, 7.964], [8.951, 0.244, 10.358], [5.446, 8.124, 9.996], [4.988, 2.121, 9.688], [3.589, 1.324, 9.677], [6.44, 5.343, 10.64], [10.258, 8.865, 11.528], [3.003, 5.303, 5.42], [2.064, 6.485, 7.584], [9.939, 3.672, 14.611], [0.763, 3.879, 11.174], [0.984, 4.456, 8.693], [3.06, 3.928, 15.432], [3.913, 1.186, 6.693], [8.769, 9.262, 11.018], [7.377, 4.265, 9.892], [4.787, 8.881, 12.247], [0.916, 7.901, 13.633], [9.46, 9.825, 6.474], [6.024, 7.164, 18.273], [7.665, 1.368, 8.306], [1.809, 9.397, 6.216], [8.124, 8.106, 10.015], [6.841, 5.403, 7.198], [6.835, 9.361, 8.225], [7.808, 9.21, 12.335], [10.398, 3.905, 9.791], [6.793, 7.977, 9.08], [0.389, 10.054, 5.69], [3.007, 0.001, 5.983], [5.997, 1.75, 10.92], [3.948, 2.685, 5.974], [2.417, 5.237, 8.86], [1.074, 7.456, 8.419], [0.328, 6.162, 5.653], [9.141, 1.09, 8.98], [9.542, 6.713, 6.531], [5.858, 9.853, 17.276], [3.537, 4.511, 7.747], [5.241, 1.831, 12.315], [6.284, 0.126, 10.671], [8.983, 4.664, 9.98], [3.166, 1.264, 8.138], [1.465, 8.93, 7.779], [9.696, 9.882, 13.907], [3.765, 10.295, 10.237], [2.218, 7.992, 5.454], [4.293, 1.29, 15.596], [2.434, 4.448, 14.064], [8.254, 5.712, 6.418], [2.547, 2.108, 10.627], [6.946, 0.243, 7.355], [2.365, 3.604, 11.214], [10.098, 9.246, 23.916], [3.094, 2.749, 22.347], [8.343, 5.153, 24.343], [8.346, 1.339, 22.828], [10.092, 2.751, 22.344], [4.845, 1.339, 22.831], [5.226, 10.654, 19.174], [4.865, 6.713, 20.595], [3.094, 7.996, 22.331], [1.346, 10.391, 24.348], [9.749, 5.722, 18.327], [8.349, 10.395, 24.349], [10.096, 5.469, 22.528], [6.596, 9.248, 23.92], [6.594, 10.723, 22.538], [1.347, 6.584, 22.811], [8.655, 3.974, 20.35], [8.434, 6.773, 20.729], [4.842, 10.394, 24.353], [9.757, 2.172, 15.117], [10.101, 7.997, 22.328], [3.096, 4.002, 23.929], [6.595, 4.005, 23.924], [8.343, 2.709, 24.3], [3.169, 2.622, 20.102], [10.094, 4.003, 23.926], [10.097, 10.723, 22.532], [10.325, 0.667, 18.851], [3.006, 2.209, 16.815], [8.296, 4.575, 17.339], [4.847, 2.707, 24.304], [7.134, 3.718, 15.876], [6.735, 7.733, 20.098], [1.346, 1.338, 22.826], [10.073, 2.343, 19.978], [3.872, 9.183, 19.384], [1.345, 7.948, 24.286], [10.01, 5.444, 20.246], [1.346, 5.147, 24.344], [4.855, 5.327, 18.925], [6.391, 1.773, 18.648], [4.784, 1.446, 20.733], [6.596, 5.47, 22.523], [8.348, 7.954, 24.282], [6.591, 2.75, 22.344], [3.097, 5.467, 22.53], [2.9, 7.654, 20.105], [8.346, 6.588, 22.809], [3.479, 3.806, 18.222], [4.847, 5.151, 24.345], [0.896, 4.011, 19.785], [3.095, 9.245, 23.919], [3.155, 6.421, 18.572], [6.808, 2.973, 20.181], [1.341, 2.704, 24.301], [3.438, 1.27, 18.557], [9.78, 4.789, 15.8], [4.858, 3.967, 20.386], [6.598, 8.0, 22.33], [1.604, 0.356, 16.491], [1.159, 6.693, 20.717], [1.679, 7.184, 16.08], [8.562, 10.387, 16.72], [8.338, 1.494, 20.717], [4.849, 7.954, 24.282], [9.161, 2.811, 17.95], [7.317, 8.425, 17.061], [3.095, 10.722, 22.535], [8.329, 8.376, 18.709], [6.718, 4.524, 18.657], [4.846, 6.586, 22.809], [10.232, 1.229, 16.879], [8.792, 4.079, 13.498], [1.389, 5.126, 17.421], [3.77, 10.702, 13.623], [4.994, 6.456, 12.026], [7.19, 0.611, 14.165], [0.873, 4.09, 13.961], [2.781, 6.062, 13.854], [9.987, 9.223, 20.018], [7.816, 6.498, 16.362], [1.632, 10.369, 12.886], [1.133, 2.804, 17.046], [6.764, 3.572, 13.83], [2.64, 9.087, 17.197], [7.554, 8.583, 14.856], [8.427, 6.561, 14.374], [6.799, 1.183, 16.379], [1.394, 8.58, 18.897], [1.438, 1.614, 20.717], [3.324, 8.588, 14.645], [6.563, 9.63, 20.152]]}, "run_times": ["melt and quench of 2 cells with the learned potential PET-MAD, 64 runs (164 atoms): 2,328 to 7,603 s each on 4 vCPUs (AMD EPYC, Intel Xeon).", "r²SCAN relaxation, 128 runs (164 atoms): 131 to 1,027 s each on 16 vCPUs (AMD EPYC, Intel Xeon).", "HSE06 single point, 4 runs (164 atoms): 417 to 1,067 s each on 16 vCPUs (AMD EPYC, Intel Xeon)."]}